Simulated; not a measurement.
{"formula": "CeTe2", "space_group": "Immm", "property": "magnetic ground state among collinear orders", "method": {"name": "r²SCAN+rVV10", "program": "dft", "known_error": "On compounds of Ce, Yb and the actinides in our tests, it told rightly whether a magnet has a net moment or is an antiferromagnet in 29 of 41, and gave moments to 30 of 43 that have no magnetic order. Its competing phases and elements may have used any of our builds. Put on one zero, their energies agreed within 0.13 meV per atom in nine of ten, but about one magnetic run in fifty ended in another state."}, "notes": ["The moments are spins alone, and a site's is that within a sphere whose radius is about 0.4 of its atom's shortest bond.", "The values with spin–orbit coupling rest on a further run, with no atom moved and the spins started along c. All the others leave it out. A small change in Ce's spin doesn't show that the coupling matters little.", "r²SCAN leaves the 4f electron of trivalent Ce at the Fermi level, which can make an insulator a metal. A partly filled 4f shell has several states in r²SCAN, and a calculation can end in one that is up to 0.1 eV per atom above the lowest.", "r²SCAN+rVV10 can give a metal moments that are too large, or that the real one lacks, and can choose the wrong order.", "The moment on Ce is the spin alone, without the orbital moment, which opposes the spin and is usually larger."], "caution": "Some of these results are doubtful; see the notes after them.", "values": {"magnetic_order": "antiferromagnetic", "kind_of_order_is_decided_in_this_method": false, "net_moment_μB_per_formula_unit": 0.0, "site_moments_μB": {"Ce": [0.8, -0.8]}, "with_spin_orbit": {"sizes_of_spin_moments_μB": {"Ce": 0.76}}, "without_it_on_the_same_k_points": {"sizes_of_spin_moments_μB": {"Ce": 0.78}}, "list_of_orders_from_another_structure_or_filling": [{"order": "the ground state's order (spins opposed in none of the Ce–Ce pairs at 4.10 Å, all at 4.33 Å, half at 4.92 Å and none at 6.12 Å)", "energy_meV_per_magnetic_atom": -23}, {"order": "spins opposed in all of the Ce–Ce pairs at 4.10 Å, none at 4.33 Å, none at 4.92 Å and none at 6.12 Å", "energy_meV_per_magnetic_atom": -16.4}, {"order": "spins opposed in all of the Ce–Ce pairs at 4.10 Å, all at 4.33 Å, half at 4.92 Å and none at 6.12 Å", "energy_meV_per_magnetic_atom": -13.5}, {"order": "spins opposed in all of the Ce–Ce pairs at 4.10 Å, none at 4.33 Å, all at 4.92 Å and none at 6.12 Å", "energy_meV_per_magnetic_atom": -3.1}, {"order": "spins opposed in all of the Ce–Ce pairs at 4.10 Å, none at 4.33 Å, half at 4.92 Å and all at 6.12 Å", "energy_meV_per_magnetic_atom": -2.3}, {"order": "parallel spins", "energy_meV_per_magnetic_atom": 0}]}, "structure": {"cell": {"a": 4.378, "b": 6.129, "c": 14.447}, "sites": [["Ce", "4i", 0, 0, 0.3597], ["Te", "4g", 0, 0.2525, 0], ["Te", "4j", 0.5, 0, 0.2054]], "relaxed_in": "r²SCAN+rVV10", "starting_structure": "a guess, made by putting other elements into another crystal's structure, and relaxing or resizing it with learned potentials"}, "ground_state": {"method": "r²SCAN+rVV10", "program": "dft", "energy_above_hull_meV_per_atom": 40}, "notes_on_the_results": {"notes": ["By their coarse meshes of k-points, the list's energies can be several meV off.", "The runs in the list of orders had another structure, spin state or filling of the orbitals than the ground state, so their energies don't measure the coupling of its spins.", "Another structure of this formula, one from the Materials Project in space group P4/nmm, lies 36 meV per atom below the crystal.", "The magnetic order is undecided, since the lowest states are too close to rank with confidence. One of them has a net moment of 0.7 μB per formula unit, and the values are for another. Spins are parallel out to 4.05 Å, and opposed in all of the Ce–Ce pairs at 4.38 Å and in half at 4.92 Å. The spins form (101) layers 1.2 to 3.0 Å apart, two up and two down. The pairs that Te bridges at over 140° are Ce–Te–Ce at 6.13 Å (146°), all parallel.", "This is the lowest state found from 11 collinear starts. The list's distances and energies, per Ce, are from rougher runs with fewer k-points, on the structure to which parallel spins first relaxed. With the two compared states relaxed and with the full k-points, this state lies 2.8 meV per Ce below parallel spins. The list leaves out further states, from −1.7 up.", "Parallel spins gain 23 meV per Ce in another structure, to which an opposed order led, and the comparison allows for that. Much of that gain may come from another filling of the f orbitals, and not from the atoms' moves."]}}